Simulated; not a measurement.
{"formula": "CaNiAl5", "space_group": "P4/mmm", "property": "optical response and colour of a metal", "method": {"name": "r²SCAN", "program": "dft", "known_error": "In our tests on 21 metals, its reflectance near 633 nm missed the measured one by 4 percentage points in the median, but by 19 to 28 in copper, TiN and AuAl₂, and in an earlier test by 38 in VN."}, "notes": ["The spectrum is that of independent particles, without local fields or spin–orbit coupling. The free electrons' damping isn't calculated, but taken as 0.1 eV. The transitions between bands are smeared by 0.1 eV, and their lifetimes, which would smooth peaks and dips, are left out.", "A reflectance is a flat surface's at normal incidence, and the colour is that of its mirror reflection in daylight. They and ε are means over polarisations. The film is free-standing and has that mean ε, and the sunlight is AM1.5G. The sphere is far smaller than the wavelength, and a value for a range is a mean over photon energy. The dip is the lowest clear local minimum from 390 to 750 nm, and its place is only rough.", "The lowest plasmon is taken as the first energy at which ε₁ rises through zero with an ε₂ under 2, or under 5 if that zero is sharp. The strongest peak of energy loss can lie far higher. Over 8 eV ε₁ often grazes zero, so the plasmon can be many eV wide, and another zero could have counted. Its energy hasn't been tested against measurement."], "structure": {"cell": {"a": 4.213, "c": 6.806}, "sites": [["Ca", "1a", 0, 0, 0], ["Ni", "1b", 0, 0, 0.5], ["Al", "1c", 0.5, 0.5, 0], ["Al", "4i", 0, 0.5, 0.307]], "relaxed_in": "r²SCAN", "starting_structure": "a calculated one from the Alexandria database"}, "values": {"unscreened_plasma_energy_of_free_electrons_eV": 5.13, "least_unscreened_plasma_energy_over_polarisations_eV": 3.87, "polarisation_of_plasmon_and_onset": "across c", "lowest_plasmon_eV": 15.28, "interband_onset_eV": null, "reflectance_percent": {"450 nm": 55, "550 nm": 62, "633 nm": 58, "650 nm": 58}, "permittivity_at_633_nm": {"ε1": -1.2, "ε2": 27}, "dip_in_reflectance": {"wavelength_nm": 460, "reflectance_percent": 55}, "interband_ε2": {"0.5 eV": 24, "0.75 eV": 28, "1 eV": 22, "1.25 eV": 23, "1.5 eV": 30, "2 eV": 26, "3 eV": 20, "5 eV": 6.6}, "plasmonic_quality_−ε1/ε2_at_633_nm": 0.05, "colour_CIELAB": {"L*": 82, "a*": -3, "b*": 4, "C*": 5}, "sunlight_absorbed_by_an_opaque_piece_percent": 39, "daylight_through_a_10_nm_film_percent": 17, "width_of_hyperbolic_range_eV": 0.0, "absorption_of_a_small_sphere_in_water_um2_per_um3": {"400 to 700 nm": 12, "700 to 1350 nm": 5.0}, "mean_interband_ε2_from_800_to_2500_nm": 25}, "ground_state": {"method": "r²SCAN", "program": "dft", "energy_above_hull_meV_per_atom": 77, "magnetic_order": "none"}, "notes_on_the_results": {"notes": ["The free electrons' plasma energy is 5.13 eV (5.7 across c and 3.9 along c). The plasmon is given for light polarised across c, where the crystal conducts best. That polarisation's ε₁ first rises through zero at 1.30 eV, but with an ε₂ of 19 that is too damped to count as a plasmon. The lowest zero that is sharp, or has little loss, is the plasmon at 15.28 eV.", "Up to 8 eV, the mean ε₂ of the transitions between bands has a local peak of 33 at 1.6 eV. For light polarised across c, the ε₂ of the transitions between bands is already over 1 at 0.3 eV, the lowest energy that is looked at, so no onset is given. A clear window, in which it stays under 1 just above the plasmon, is looked for only where the plasmon lies under 5 eV.", "At 633 nm, by axis, ε is 4.8 + 22i across c and −13 + 37i along c. Depending on the polarisation, it reflects 52% across c and 70% along c, a contrast of 17 points by the unrounded values.", "The absorption of a small sphere of it in water has no strong, clear peak between 0.5 and 5 eV, but rises to 71 μm² per μm³ by 5 eV. The sphere's plasmon needs ε₁ near −3.5 and a small ε₂.", "From 0.59 eV to 1.29 eV, ε₁ is negative for one polarisation and positive for another, and that is the widest of several such stretches. But to count as hyperbolic it has to be larger in size than ε₂ in both, and no such range is 0.05 eV wide. Within that stretch it comes nearest at 1.06 eV, where ε is −14 + 20i across c and 21 + 30i along c."]}, "run_times": {"this_property": ["r²SCAN single point with independent-particle optics (7 atoms, 500 k-points, 71 bands, k·p interpolation between the k-points): 51 s on 4 vCPUs (AMD EPYC)."]}}